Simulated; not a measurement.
{"formula": "Ca2Rh4Sn3Sb", "space_group": "P-4m2", "property": "Mössbauer parameters", "of": {"nucleus": "121Sb"}, "method": {"name": "r²SCAN", "program": "dft", "known_error": "In our tests its isomer shifts missed 16 measured ones by 0.5 mm/s on average, and its quadrupole couplings missed 83 measured ones of various elements, three of them Sb's, by 10% in the median."}, "notes": ["The parameters are for atoms at rest. Velocities are for the γ ray of 37.13 keV. The coupling is eQVzz, for the ground level's tabulated quadrupole moment Q of −543 mb (Stone, IAEA, INDC(NDS)-0833, 2021).", "The isomer shift is against InSb, from the density at the nucleus by a straight line that is fitted to the measured shifts of 16 sites. In our tests that line put InSb itself at +0.47 mm/s, and not at zero. How well it ranks similar crystals hasn't been tested.", "Spin–orbit coupling is left out, which can move the gradients at and beside Sn and Sb. In our tests it moved some heavy elements' by next to nothing, and Bi's in Bi₂Se₃ by over half."], "structure": {"cell": {"a": 4.479, "c": 10.642}, "sites": [["Ca", "2g", 0, 0.5, 0.2426], ["Rh", "1a", 0, 0, 0], ["Rh", "1b", 0.5, 0.5, 0], ["Rh", "2g", 0, 0.5, 0.6286], ["Sn", "1c", 0.5, 0.5, 0.5], ["Sn", "2g", 0, 0.5, 0.8725], ["Sb", "1d", 0, 0, 0.5]], "relaxed_in": "r²SCAN", "starting_structure": "a calculated one from the Alexandria database"}, "values": {"sites": {"Sb": {"isomer_shift_mm_per_s": 1.67, "quadrupole_coupling_mm_per_s": 5.8, "Vzz_1e21_V_per_m2": -13.2, "asymmetry": 0, "Vzz_axis": "along c"}}}, "ground_state": {"method": "r²SCAN", "program": "dft", "energy_above_hull_meV_per_atom": 33, "magnetic_order": "none"}, "notes_on_the_results": {"notes": ["By Löwdin's projections, Sb's valence shell holds 1.52 s and 3.37 p electrons, of which the p orbital along the axis of Vzz holds 1.27 electrons, and the two across it 1.05 each on average. These counts move charge from anions to cations, so they compare only between sites with like neighbours, and to about 0.03 electron. In our tests such counts followed large changes of a gradient, but not always those of about 10%. In a few test crystals an s electron was worth about −19 mm/s of shift, and a p electron +1."]}, "run_times": {"this_property": ["r²SCAN single point with electric field gradients (10 atoms, 1,960 k-points): 32 s on 16 vCPUs (AMD EPYC).", "r²SCAN single point with electric field gradients (10 atoms, 864 k-points): 52 s on 4 vCPUs (AMD EPYC).", "r²SCAN single point (10 atoms, 432 k-points): 46 s on 4 vCPUs (AMD EPYC).", "Together these used 15 vCPU-minutes."]}}